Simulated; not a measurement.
{"material": "amorphous Ga₇₀Ge₃₀ oxide", "nominal_atomic_percent": {"Ga": 26.42, "Ge": 11.32, "O": 62.26}, "how_its_cells_were_made": "The learned potential PET-MAD-S 1.6 cooled 6 melts of about 98 atoms (starting temperature 3000 to 3800 K) at 66 to 83 K/ps, with its pressure corrected to DFT's, to 45% of their starting temperature, and then to 300 K in a few ps. VASP, in r²SCAN+rVV10 without spin, then relaxed each glass's atoms and volume at 0 K. Springs kept the hot anions from pairing. So fast a quench leaves more disorder than a real glass has, and the composition may really crystallise or unmix.", "cells": 6, "density": {"method": "The volume that VASP's r²SCAN+rVV10 gave after the learned potential's quench.", "known_error": "It was 4% from the measured density (root mean square) in 45 oxide glasses and dense films.", "g_per_cm3": 4.94}, "thermal_conductivity": {"method": "Calculated by the harmonic theory of Allen and Feldman, in r²SCAN+rVV10 without spin, by our plane-wave PAW DFT code. That relaxed each cell's atoms again at its volume, to 0.003 eV/Å, and found its force constants by perturbation theory, at 500 eV and Γ. They were interpolated to 4×4×4 wavevectors, with the long-ranged forces of the Born charges. A mode's diffusivity sums its couplings to the others by the heat flux, and we gave that sum's delta function a Gaussian's standard deviation of 1.1 to 1.2 meV, which is four spacings of the lower half of the modes. The modes have Bose–Einstein statistics, and the structure is frozen at every temperature. Anharmonicity, the long free paths of sound waves, any electrons' heat and a film's interfaces are left out.", "known_error": "It usually reads low, and it failed its check on films. For about 55 bulk oxide glasses at room temperature, it gave a median 0.8 of the measured value, and 0.65 to 1.1 for eight in ten. About a quarter of those were measured as diffusivities, which we multiplied by our own heat capacities. For 19 oxide and nitride films the median was 0.8 too, but that range was 0.5 to 1.6, and it predicted the changes between one laboratory's films no better than assuming none. In–Zn and In–Ga–Zn oxides read 0.45 to 0.75, and no oxide of Hf or Zr could be checked. Other temperatures are nearly unchecked, and the cold values can be much lower still, as Si₃N₄'s was at 100 K.", "numerical_tests": "In tests on three to fourteen oxide cells each, other k-points, a higher cutoff or HSE06 moved the value at 300 K by under 2%. Twice the atoms moved Al₂O₃'s by 2%, and SiO₂'s by −1 ± 8%. VASP's force constants, with our own sum, agreed within 3% in two cells.", "cautions": ["Some of these results are doubtful; see the notes after them."], "at_300_k_w_per_m_k": 0.785, "its_standard_error_over_the_cells": 0.02, "by_cell_at_300_k_w_per_m_k": {"1": 0.704, "2": 0.777, "3": 0.883, "4": 0.752, "5": 0.816, "6": 0.78}, "thermal_diffusivity_at_300_k_mm2_per_s": 0.321, "by_temperature_w_per_m_k": {"100 K": 0.43, "150 K": 0.575, "200 K": 0.671, "250 K": 0.738, "300 K": 0.785, "400 K": 0.845, "500 K": 0.878, "600 K": 0.899}, "notes_on_the_results": {"cautions": ["In cell 2, some interpolated modes away from Γ are imaginary, and are left out."]}}, "minimum_thermal_conductivity": {"method": "Cahill and Pohl's formula, for comparison, with the speeds of sound from Voigt's averages of VASP's r²SCAN+rVV10 elastic constants. For those a learned potential proposed how the ions follow a strain.", "known_error": "For about 75 oxides and nitrides, the value at 300 K was a median 1.0 times the measured one, and 0.7 to 1.6 for eight in ten. Such cells' Young's moduli average about a fifth under the measured ones, so the speeds are probably a tenth low.", "longitudinal_and_transverse_speeds_km_per_s": [5.27, 2.8], "at_300_k_w_per_m_k": 1.0, "at_high_temperature_w_per_m_k": 1.1}, "thermodynamics": {"method": "Our harmonic sums over the same r²SCAN+rVV10 modes of our DFT code, at constant volume.", "known_error": "They weren't checked against measurements. They leave out anharmonicity, expansion, the glass transition and the configurational entropy.", "heat_capacity_j_per_g_k": {"100 K": 0.202, "150 K": 0.304, "200 K": 0.385, "250 K": 0.447, "300 K": 0.495, "400 K": 0.558, "500 K": 0.595, "600 K": 0.619}, "vibrational_entropy_at_300_k_j_per_k_and_mole_of_atoms": 18.7, "zero_point_energy_mev_per_atom": 74.1}, "vibrations": {"method": "Our sums over the same harmonic r²SCAN+rVV10 modes and Allen–Feldman diffusivities of our DFT code, with the cells pooled. A participation ratio is 1 where all atoms share a mode's energy equally.", "known_error": "They weren't checked against measurements. In four cells of various glasses, VASP's wavenumbers agreed within about 5 cm⁻¹ (root mean square). So small a cell describes the lowest band poorly, and overstates a localised mode's participation ratio.", "columns": ["per cent of the modes", "their mean diffusivity in mm²/s", "per cent of the conductivity at 300 K", "their mean participation ratio at Γ", "per cent of the infrared intensity at Γ, by the Born charges of every cell"], "by_wavenumber_per_cm": {"0 to 100": [7.3, 0.639, 19.8, 0.35, 0.7], "100 to 200": [19.3, 0.416, 32.9, 0.39, 4.2], "200 to 300": [17.2, 0.336, 22.1, 0.43, 9.9], "300 to 400": [12.9, 0.223, 10.0, 0.37, 13.1], "400 to 500": [9.1, 0.168, 4.5, 0.24, 14.3], "500 to 600": [10.6, 0.187, 4.9, 0.22, 20.5], "600 to 700": [8.2, 0.183, 3.0, 0.17, 16.9], "700 to 800": [7.2, 0.158, 1.9, 0.13, 10.1], "800 to 900": [7.0, 0.099, 0.9, 0.09, 8.5], "900 to 1000": [1.0, 0.065, 0.1, 0.03, 1.7], "1000 to 1100": [0.2, 0.023, 0.0, 0.02, 0.2]}}, "dielectric_response": {"method": "Perturbation theory in r²SCAN+rVV10 by our DFT code, on a shifted 2×2×2 mesh, with the ions' part from the harmonic modes at Γ. One soft mode can dominate that part in a cell, so these are medians over every cell.", "known_error": "These weren't themselves checked against measurements. In 356 oxide cells both constants were a median 2% above those of a method in VASP, whose static constant erred by about 25% against measured oxides. That one was 1.6 to 1.8 times too high for five of nine films with much La or Zr, and only 0.4 to 0.6 of the four highest measured constants, those of Nb₂O₅, SrTa₂O₆, LaLuO₃ and a bismuth borate.", "electronic_dielectric_constant": 3.39, "static_dielectric_constant": 10.7, "mean_born_charges_e": {"Ga": 2.98, "Ge": 3.46, "O": -1.89}}, "run_times": ["r²SCAN+rVV10 relaxation, perturbation theory with a field and Allen–Feldman sums in our DFT code, 6 runs (98 to 101 atoms): 521 to 963 s each on 16 vCPUs (AMD EPYC, Intel Xeon)."]}